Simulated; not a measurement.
{"formula": "Li4CoCrO6", "space_group": "C2", "property": "refractive index and optical absorption", "method": {"name": "r²SCAN+U by independent particles, moved to HSE06's gap, without excitons, local fields, phonons or spin–orbit coupling", "program": "dft", "known_error": "We have no test on magnets, and in our tests on 54 other crystals with direct gaps over 1.2 eV, it missed the refractive index measured below the gap by 3% on average."}, "notes": ["The onsets share the error of HSE06's gap. In our tests on 44 magnetic insulators of 3d metals, HSE06 missed the measured gap, mostly an edge of absorption, by 0.7 eV on average, and was usually too wide.", "Coordinates of k are in the reciprocal axes of the conventional cell.", "The remaining notes are on the crystal's structure and ground state.", "In our tests on oxides, the gap in r²SCAN with a U missed measured ones by 0.5 eV on average, and was about as often too wide as too narrow.", "r²SCAN+U can choose the wrong magnetic order, or give one to a crystal that really has none."], "caution": "Some of these results are doubtful; see the notes after them.", "values": {"refractive_index_at_long_wavelengths": 2.3, "electronic_permittivity": 5.28, "refractive_index_at_589_nm": 2.46, "refractive_index_at_589_nm_by_polarisation": {"along c": 2.24, "perpendicular to the bc plane": 2.56, "along b": 2.57}, "birefringence_at_long_wavelengths": 0.268, "birefringence_at_589_nm": 0.324, "abbe_number": null, "onset_of_direct_absorption_at_1_per_μm_eV": 2.41, "onset_above_band_gap_eV": 0.05, "onset_of_direct_absorption_at_10_per_μm_eV": 3.45, "direct_absorption_at_589_nm_per_μm": 0, "efficiency_of_an_ideal_solar_cell_0.5_μm_thick_by_direct_absorption_percent": 12.5}, "structure": {"cell": {"a": 4.949, "b": 8.425, "c": 5.008, "beta": 110.14}, "sites": [["Li", "2a", 0, 0, 0], ["Li", "2a", 0, 0.3183, 0], ["Li", "2a", 0, 0.655, 0], ["Li", "2b", 0, 0.1637, 0.5], ["Co", "2b", 0, 0.4907, 0.5], ["Cr", "2b", 0, 0.8341, 0.5], ["O", "4c", 0.2177, 0.658, 0.7249], ["O", "4c", 0.2461, 0.3411, 0.7273], ["O", "4c", 0.2459, 0.4788, 0.2761]], "relaxed_in": "r²SCAN+U (U = 2.3 eV on Co and 1 eV on Cr)", "starting_structure": "a calculated one from the Open Quantum Materials Database"}, "ground_state": {"method": "r²SCAN+U", "program": "dft", "energy_above_hull_meV_per_atom": 61, "magnetic_order": "ferromagnetic", "kind_of_order_is_decided_in_this_method": false}, "notes_on_the_results": {"notes": ["Those differ slightly, which adds to the error of any difference between the runs, and can by itself fail a check.", "Every transition is moved up by 1.65 eV, which makes the least direct gap 2.36 eV, as in HSE06. That is also its band gap.", "The transition across r²SCAN+U's least direct gap, at the zone-boundary point k = (0, 1, 0), is weak: its Kane energy 2|p|²/m is 0.06 eV, as a mean over polarisations. No transition at that point up to 3.0 eV higher has a mean Kane energy of 1 eV.", "Some polarisation reaches 1 per μm at 2.36 eV, and at 2.78 eV all of them do, a spread of 0.42 eV. The first polarisation lies along a and the last nearly perpendicular to the ab plane, 89° apart.", "Up to 9 eV, the mean ε₂, smoothed by 0.1 eV, has 5 peaks, of which the lowest in energy and the most prominent are 1.1 at 3.0 eV, 5.2 at 3.7 eV, 6.3 at 4.8 eV and 6.1 at 7.5 eV.", "The mean index rises by 0.1591 from 656 to 486 nm, for an Abbe number of 9.2, which doesn't count, since the crystal absorbs at or near those wavelengths.", "Sunlight (AM1.5G) offers 8.0 mA/cm² above the band gap of 2.36 eV, of which a film 500 nm thick on a mirror, with no reflection at its front, absorbs 6.6. With only the radiative loss of a perfect absorber with that gap, a film's efficiency would be 12.5%. That is as uncertain as the absorption near the edge.", "The shift exceeds the gap that it corrects, so the strength of the absorption near the edge is uncertain. Where that absorption is strong, the index is uncertain too, even at long wavelengths. In a magnet one shift for all transitions is crude, and those within an ion's own shell, which colour many such crystals, are missing.", "The remaining notes are on the crystal's structure and ground state.", "The magnetic order is undecided, since the lowest states are too close to rank with confidence."]}, "run_times": {"this_property": ["HSE06 single point with band energies (12 atoms, 84 k-points, bands at 5 k-points, spin-polarised): 2.9 min on 16 vCPUs (Intel Xeon).", "PBEsol+U single point, 2 runs (12 atoms, 3×3×3 k-mesh, spin-polarised): 9 s each on 4 vCPUs (Intel Xeon).", "PBEsol+U search for the lowest filling of the orbitals (12 atoms, 3×3×3 k-mesh, spin-polarised, light settings): 57 s on 4 vCPUs (Intel Xeon).", "HSE06 single point with band energies (12 atoms, 84 k-points, bands at 5 k-points, spin-polarised): 62 s on 16 vCPUs (Intel Xeon).", "r²SCAN+U single point with independent-particle optics (12 atoms, 448 k-points, 78 bands, k·p interpolation between the k-points, spin-polarised): 61 s on 16 vCPUs (Intel Xeon).", "r²SCAN+U single point with independent-particle optics (12 atoms, 448 k-points, 1 k-point for the optics, 25 empty bands, spin-polarised): 77 s on 16 vCPUs (Intel Xeon).", "Together these used 1.7 vCPU-hours."]}}